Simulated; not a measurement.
{"formula": "LiAg2VS4", "space_group": "I-42m", "property": "orbital make-up of the electronic states", "method": {"name": "r²SCAN, with Löwdin's projections of the states", "program": "our DFT code", "known_error": "In our tests on 61 crystals, our DFT code and VASP agreed within 0.05 eV on a centre and 1 point on a share nine times in ten, but another choice of orbitals often changes a share by 10 to 60% of itself, and typically moves a centre by 0.1 eV, or by 0.3 for an early metal's d and 0.7 for a metal's p."}, "notes": ["Our DFT code projects the states on free atoms' orbitals, made orthogonal by Löwdin's method, and our own script averages over energy, so counts and shares are approximate.", "A shell's centre is the mean energy of the middle 80% of its filled states, over all its element's atoms, and its marks are the means around their 10% and 90% points. Its count includes its share of the bonds, so a formally empty shell has one too.", "Energies are from the valence-band top, and states are counted down to −12 eV, or −17 for V 3d and S 3p. A shell may have gaps between its marks, so its centre is a mean and needn't be a level. Weight in a distant band can pull a mark far out, and the centre too.", "The shares of the highest filled and the lowest empty state are means over any states that are degenerate with them. Those within 0.3 eV can differ, since a flatter band nearby can outweigh that state.", "The rest of the states lies in shells that aren't named, such as most elements' outer s, or in no orbital, as between the atoms. Most metals' empty p shells aren't projected on, so their neighbours' counts and shares take in part of that weight.", "The remaining notes are on the crystal's structure and ground state.", "r²SCAN puts Cu's and Ag's filled d levels too high, so such a compound's gap is typically 0.6 to 1.1 eV too narrow, and can close."], "values": {"filled_shells": {"Ag 4d": {"electrons_per_atom": 9.7, "centre_eV": -3.42, "lower_mark_eV": -4.5, "upper_mark_eV": -1.4}, "V 3d": {"electrons_per_atom": 3.7, "centre_eV": -2.81, "lower_mark_eV": null, "upper_mark_eV": -1.2}, "S 3p": {"electrons_per_atom": 4.8, "centre_eV": -2.9, "lower_mark_eV": -4.6, "upper_mark_eV": -0.7}}, "shares_within_0.3_eV_of_the_valence_band_top_percent": {"S 3p": 71, "Ag 4d": 25, "V 3d": 2, "the rest": 3}, "shares_within_0.3_eV_of_the_conduction_band_bottom_percent": {"V 3d": 73, "S 3p": 12, "Ag 4d": 2, "the rest": 13}, "shares_of_the_highest_filled_state_percent": {"S 3p": 74, "Ag 4d": 24, "the rest": 1}, "shares_of_the_lowest_empty_state_percent": {"V 3d": 80, "S 3p": 4, "the rest": 16}}, "structure": {"cell": {"a": 5.62, "c": 10.996}, "sites": [["Li", "2a", 0, 0, 0], ["Ag", "4d", 0, 0.5, 0.25], ["V", "2b", 0, 0, 0.5], ["S", "8i", 0.2255, 0.2255, 0.3896]], "relaxed_in": "r²SCAN", "starting_structure": "a calculated one from the Alexandria database"}, "ground_state": {"method": "r²SCAN", "program": "our DFT code", "energy_above_hull_meV_per_atom": 7, "magnetic_order": "none"}, "notes_on_the_results": {"notes": ["Part of V 3d lies far down, among the s bands, which pull its lower mark down to −6.1 eV, so that isn't given as a value."]}, "run_times": {"this_property": ["Our DFT code, r²SCAN single point with density of states (8 atoms, 6×6×6 k-mesh, 11×11×11 k-mesh for the density of states): 16 s on 16 vCPUs (Intel Xeon)."]}}